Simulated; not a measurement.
{"material": "Cmcm Pd₃Te₂(110) on P-3m1 Ta₂C(10-10)", "family": "joints between two conductors", "design": {"substrate": "Ta2C", "film": "Pd3Te2", "fit": 1}, "method": "One abrupt interface between two stoichiometric slabs in vacuum, at 0 K, with the film strained to the substrate. Indices are on the axes of each space group's standard setting. Each crystal was relaxed beforehand in r²SCAN+rVV10 in VASP. The learned potential PET-MAD ranked its faces and endings, and with D3 chose the arrangement, and but for magnetic metals and some other magnets set the film's thinning and inner displacements and each slab's far face, which DFT holds as they are. r²SCAN+rVV10 in our DFT code (PAW, 480 eV, dipole correction) relaxed up to 6 Å on each side of the interface, and the same atoms of each slab alone, for up to three pairs of endings. The values are those of the pair with the highest work of separation less the cost of its two cuts, which is the potential's less what the bare slabs gain in DFT.", "check_against_measurements": {"summary": "The works were compared with published values for 30 pairs. The 6 pairs of solid elements, whose values rest on estimated surface energies, were 0.27 J/m² off (root mean square), but the 24 of a metal on a carbide, nitride or boride, mostly measured as liquid drops and then raised by 28% (the median by which the solid metals' calculated surface energies exceed their liquids' measured surface tensions), were 1.3 J/m² too high on average, and their differences hardly beat predicting none (1.15 against 1.26 J/m²). The work functions of 41 faces, nearly all of elements, were 0.31 eV off, and 0.11 eV too low on average. Works between other compounds, and the distance, are unchecked. About a fifth of the library was added after this comparison: most of its magnets, ordered alloys and semimetals, every crystal of over 24 atoms, and those with Pr, Nd or a noble gas.", "properties": {"work of separation": {"bar": "missed, with an error in a change of 1.18 J/m², against a bar of 0.45 and 1.44 for predicting no change", "least_change_taken_as_resolved": "1.45 J/m²"}, "contact potential": {"bar": "missed, with an error in a change of 0.41 eV, against a bar of 0.30 and 0.82 for predicting no change", "least_change_taken_as_resolved": "0.45 eV"}}}, "warnings": ["Nothing tests how far the two crystals would react in time, or whether this interface could be grown. Other faces, endings or oxygen contents can give very different values."], "caution": "Some of these results are doubtful; see the notes after them.", "substrate": {"formula": "Ta2C", "space_group": "P-3m1", "lattice_lengths_A": [3.103, 3.103, 4.935], "face": "(10-10)", "cells_in_the_ending": 1, "outer_planes_before_relaxing": "Ta, C at 0.9 Å, Ta at 1.8 Å, Ta at 2.7 Å", "on_the_relaxed_bare_face": "each element's outermost atom lies at a depth of 0.0 Å for Ta and 0.6 Å for C", "bare_work_function_eV": 3.83}, "film": {"formula": "Pd3Te2", "space_group": "Cmcm", "lattice_lengths_A": [3.875, 12.691, 7.969], "face": "(110)", "cells_in_the_ending": 1, "outer_planes_before_relaxing": "Pd₂Te, Pd₂ at 0.9 Å, Pd₂Te at 1.6 Å, Te₂ at 2.7 Å", "on_the_relaxed_bare_face": "each element's outermost atom lies at a depth of 0.0 Å for Te and 0.9 Å for Pd", "note": "The lattice lengths are the unstrained crystal's, and the bare levels the strained film's.", "bare_work_function_eV": 4.96}, "fit": "2 cells of Pd₃Te₂(110) on 7 of Ta₂C(10-10), with [1-12] along [1-21-6], in 107.2 Å² and 185 atoms; the film is strained by +1.6% and −0.2% in the plane and −0.7% along its normal", "values": {"work_of_separation_J_per_m2": 3.83, "shortest_distance_across_A": 2.13, "contact_potential_eV": 1.13}, "standard_errors": {}, "definitions": {"work_of_separation_J_per_m2": "The energy to part the interface into two relaxed slabs, with the film still strained.", "shortest_distance_across_A": "The shortest distance between an atom of the substrate and one of the film.", "contact_potential_eV": "The film's work function less the substrate's, on the bare faces that join."}, "search": ["the learned potential PET-MAD, with D3's dispersion, relaxed 126 placings of 9 pairs of endings, and has a work of separation of 3.80 J/m² for this one", "Ta₂C ends, before relaxing and in one cell of its face, in Ta, C at 0.9 Å, Ta at 1.8 Å, Ta at 2.7 Å", "Pd₃Te₂ ends, before relaxing and in one cell of its face, in Pd₂Te, Pd₂ at 0.9 Å, Pd₂Te at 1.6 Å, Te₂ at 2.7 Å"], "other_endings": ["in the same DFT with Ta₂C ending in Ta, Ta at 0.9 Å, C at 1.8 Å, Ta at 2.7 Å, which ranks 0.43 J/m² behind: contact potential +0.63 eV and work of separation 3.71 J/m², with a bare work function of 4.33 eV for Ta₂C and Pd–Ta nearest across (its joined cell's furthest atom, of Pd, moved 1.61 Å; less sure, for a rearranged joined cell)", "in the same DFT with Pd₃Te₂ ending in Te, Pd₂Te at 1.2 Å, Pd₂ at 1.9 Å, Pd₂Te at 2.6 Å (the cut goes through a plane of Te₂, and leaves it partly filled, with Te), which ranks 0.61 J/m² behind: contact potential +1.03 eV and work of separation 3.18 J/m², with a bare work function of 4.86 eV for Pd₃Te₂ and Pd–C nearest across (its joined cell's furthest atom, of Te, moved 2.25 Å; less sure, for a rearranged joined cell)"], "bonding": "shortest distance across 2.13 Å (Pd–C, the film's atom first); contacts within 1.17 times their covalent radii and 0.7 Å of both atoms' shortest: Pd–C 4.7 per nm² at 2.13–2.20 Å, Pd–Ta 20.5 per nm² at 2.59–3.41 Å, Te–Ta 5.6 per nm² at 2.70–3.24 Å", "structure": {"cell_A": [[3.103, 9.87, 0.0], [-9.308, 4.935, 0.0], [0.0, 0.0, 40.32]], "symbols": "Ta C Ta Ta C Ta Ta C Ta Ta C Ta Ta C Ta Ta C Ta Ta C Ta Ta C Ta Ta C Ta Ta C Ta Ta C Ta Ta C Ta Ta C Ta Ta C Ta Ta C Ta Ta C Ta Ta C Ta Ta C Ta Ta C Ta Ta C Ta Ta C Ta Ta C Ta Ta C Ta Ta C Ta Ta C Ta Ta C Ta Ta C Ta Ta C Ta Ta C Ta Ta C Ta Ta C Ta Ta C Ta Ta C Ta Ta C Ta Ta C Ta Te Te Te Pd Pd Pd Pd Pd Pd Te Te Te Te Pd Pd Pd Pd Pd Pd Te Te Te Te Pd Pd Pd Pd Pd Pd Te Te Te Te Pd Pd Pd Pd Pd Pd Te Te Te Te Pd Pd Pd Pd Pd Pd Te Te Te Te Pd Pd Pd Pd Pd Pd Te Te Te Te Pd Pd Pd Pd Pd Pd Te Te Te Te Pd Pd Pd Pd Pd Pd Te", "substrate_atoms": 105, "positions_from_the_learned_potential_A": [[-4.65, 6.26, 6.54], [-6.2, 5.01, 7.12], [-4.66, 8.71, 8.02], [-6.21, 6.24, 9.05], [-4.65, 4.93, 9.87], [-3.1, 8.62, 10.75], [-4.65, 6.19, 11.68], [-6.21, 4.94, 12.58], [-4.65, 8.62, 13.47], [-6.21, 6.19, 14.36], [-4.66, 4.95, 15.27], [-3.11, 8.61, 16.16], [-4.66, 6.18, 17.07], [-6.21, 4.97, 17.95], [-4.65, 8.71, 18.87], [-4.65, 11.2, 6.54], [-6.2, 9.95, 7.12], [-4.66, 13.64, 8.02], [-6.21, 11.18, 9.05], [-4.65, 9.87, 9.87], [-6.21, 3.69, 10.75], [-4.65, 11.12, 11.68], [-6.21, 9.87, 12.58], [-4.65, 13.55, 13.47], [-6.19, 11.12, 14.39], [-4.64, 9.88, 15.3], [-6.21, 3.66, 16.11], [-4.64, 11.09, 17.19], [-6.22, 9.79, 17.92], [-4.61, 13.65, 18.78], [-1.55, 6.26, 6.54], [-3.1, 5.01, 7.12], [-1.55, 8.71, 8.02], [-3.1, 6.24, 9.05], [-1.55, 4.93, 9.87], [-0.0, 8.62, 10.75], [-1.55, 6.19, 11.68], [-3.1, 4.94, 12.58], [-1.55, 8.62, 13.47], [-3.1, 6.2, 14.37], [-1.55, 4.95, 15.27], [0.0, 8.59, 16.14], [-1.55, 6.16, 17.07], [-3.12, 4.91, 17.91], [-1.55, 8.62, 18.82], [-1.55, 11.2, 6.54], [-3.1, 9.95, 7.12], [-4.66, 3.77, 8.02], [-3.1, 11.18, 9.05], [-1.55, 9.87, 9.87], [-3.1, 3.69, 10.75], [-1.55, 11.12, 11.68], [-3.1, 9.87, 12.58], [-4.65, 3.68, 13.47], [-3.1, 11.12, 14.4], [-1.55, 9.87, 15.31], [-3.1, 3.66, 16.1], [-1.55, 11.05, 17.15], [-3.07, 9.83, 18.04], [-4.69, 3.69, 18.66], [-7.75, 6.26, 6.54], [0.0, 0.08, 7.12], [-7.76, 8.71, 8.02], [-0.0, 1.3, 9.05], [-7.76, 4.93, 9.87], [-6.21, 8.62, 10.75], [-7.76, 6.19, 11.68], [-9.31, 4.94, 12.58], [-7.76, 8.62, 13.47], [-0.01, 1.26, 14.38], [-7.76, 4.94, 15.27], [-6.19, 8.59, 16.13], [-7.77, 6.17, 17.07], [-6.2, 14.78, 17.98], [-7.78, 8.63, 18.75], [1.55, 6.26, 6.54], [0.0, 5.01, 7.12], [1.55, 8.71, 8.02], [-0.0, 6.24, 9.05], [-7.76, 9.87, 9.87], [-6.21, 13.56, 10.75], [1.55, 6.19, 11.68], [0.0, 4.94, 12.58], [1.55, 8.62, 13.47], [0.01, 6.2, 14.37], [-7.75, 9.88, 15.28], [-6.21, 13.53, 16.14], [1.56, 6.13, 17.09], [-0.01, 4.91, 17.95], [1.6, 8.61, 18.82], [-1.55, 1.32, 6.54], [0.0, 9.95, 7.12], [-1.55, 3.77, 8.02], [-0.0, 11.18, 9.05], [1.55, 9.87, 9.87], [-0.0, 3.69, 10.75], [-1.55, 1.25, 11.68], [0.0, 9.87, 12.58], [-1.55, 3.68, 13.47], [-0.01, 11.12, 14.39], [1.55, 9.87, 15.29], [-0.0, 3.66, 16.12], [-1.55, 1.21, 17.11], [0.03, 9.79, 18.0], [-1.58, 3.71, 18.75], [-2.25, 1.98, 33.77], [-3.75, 5.55, 33.78], [-1.45, 8.68, 33.27], [-5.76, 4.35, 32.52], [-1.44, 11.3, 32.5], [0.92, 9.63, 32.29], [-2.97, 3.78, 31.94], [-5.54, 14.13, 31.68], [-0.46, 2.0, 31.68], [-3.64, 12.12, 31.29], [-2.95, 1.58, 30.19], [-4.53, 5.34, 30.2], [-8.61, 5.82, 29.38], [-6.65, 3.86, 29.06], [-2.44, 11.02, 29.06], [-0.02, 9.24, 28.55], [-3.89, 3.41, 28.29], [2.75, 8.78, 27.8], [-1.49, 1.62, 27.8], [-1.5, 4.34, 27.54], [-0.93, 11.04, 26.57], [-5.58, 4.88, 26.57], [-0.36, 0.48, 25.6], [-1.51, 5.92, 25.34], [-0.38, 3.2, 25.34], [-1.04, 8.77, 24.85], [-4.93, 2.96, 24.62], [1.66, 8.49, 23.87], [0.56, 11.14, 24.27], [-2.56, 3.98, 23.95], [-1.83, 10.46, 22.87], [-6.68, 4.43, 23.0], [-1.21, 0.83, 21.88], [-3.14, 6.35, 19.52], [-0.11, 3.92, 20.97], [-2.19, 8.24, 21.34], [-3.07, 12.64, 20.88], [0.5, 8.61, 21.2], [0.16, 11.09, 19.71], [-3.39, 3.49, 20.99], [-5.36, 9.39, 33.77], [2.46, 8.02, 33.78], [-7.66, 6.21, 33.27], [0.44, 6.82, 32.52], [-7.64, 8.83, 32.5], [-5.29, 7.16, 32.29], [-6.07, 11.18, 31.94], [-2.44, 6.72, 31.68], [-3.56, 9.4, 31.68], [-0.54, 4.72, 31.29], [-6.06, 8.98, 30.19], [1.68, 7.8, 30.2], [-2.4, 8.29, 29.38], [-0.45, 6.33, 29.06], [0.67, 3.62, 29.06], [-6.23, 6.77, 28.55], [-6.99, 10.81, 28.29], [-3.45, 6.31, 27.8], [-4.59, 9.02, 27.8], [-4.6, 11.74, 27.54], [-7.14, 8.58, 26.57], [0.62, 7.35, 26.57], [-3.46, 7.89, 25.6], [-4.62, 13.32, 25.34], [-3.48, 10.61, 25.34], [-7.26, 6.32, 24.92], [1.24, 5.54, 24.59], [-4.55, 5.88, 24.17], [-5.62, 8.71, 24.24], [-5.71, 11.43, 23.78], [-8.07, 8.17, 23.18], [-0.36, 6.38, 22.32], [-4.55, 7.17, 21.68], [-5.74, 13.76, 21.3], [-4.27, 9.98, 22.02], [0.06, 1.48, 19.58], [-0.04, 6.38, 19.57], [-6.2, 6.4, 19.56], [-6.56, 8.73, 21.07], [-5.53, 11.36, 20.11]], "relaxed_positions_A": [[-4.65, 6.26, 6.54], [-6.2, 5.01, 7.12], [-4.66, 8.71, 8.02], [-6.21, 6.24, 9.05], [-4.65, 4.93, 9.87], [-3.1, 8.62, 10.75], [-4.65, 6.19, 11.68], [-6.21, 4.94, 12.58], [-4.65, 8.62, 13.47], [-6.22, 6.18, 14.38], [-4.66, 4.93, 15.28], [-3.1, 8.59, 16.17], [-4.68, 6.18, 17.08], [-6.22, 4.95, 17.96], [-4.67, 8.72, 18.93], [-4.65, 11.2, 6.54], [-6.2, 9.95, 7.12], [-4.66, 13.64, 8.02], [-6.21, 11.18, 9.05], [-4.65, 9.87, 9.87], [-6.21, 3.69, 10.75], [-4.65, 11.12, 11.68], [-6.21, 9.87, 12.58], [-4.65, 13.55, 13.47], [-6.19, 11.11, 14.4], [-4.64, 9.86, 15.3], [-6.21, 3.64, 16.13], [-4.65, 11.07, 17.18], [-6.24, 9.79, 17.92], [-4.61, 13.63, 18.81], [-1.55, 6.26, 6.54], [-3.1, 5.01, 7.12], [-1.55, 8.71, 8.02], [-3.1, 6.24, 9.05], [-1.55, 4.93, 9.87], [-0.0, 8.62, 10.75], [-1.55, 6.19, 11.68], [-3.1, 4.94, 12.58], [-1.55, 8.62, 13.47], [-3.1, 6.18, 14.38], [-1.55, 4.94, 15.28], [0.0, 8.58, 16.15], [-1.56, 6.15, 17.09], [-3.12, 4.89, 17.94], [-1.55, 8.63, 18.88], [-1.55, 11.2, 6.54], [-3.1, 9.95, 7.12], [-4.66, 3.77, 8.02], [-3.1, 11.18, 9.05], [-1.55, 9.87, 9.87], [-3.1, 3.69, 10.75], [-1.55, 11.12, 11.68], [-3.1, 9.87, 12.58], [-4.65, 3.68, 13.47], [-3.1, 11.11, 14.41], [-1.55, 9.86, 15.31], [-3.1, 3.65, 16.11], [-1.55, 11.06, 17.16], [-3.08, 9.82, 18.04], [-4.7, 3.67, 18.69], [-7.75, 6.26, 6.54], [0.0, 0.08, 7.12], [-7.76, 8.71, 8.02], [-0.0, 1.3, 9.05], [-7.76, 4.93, 9.87], [-6.21, 8.62, 10.75], [-7.76, 6.19, 11.68], [-9.31, 4.94, 12.58], [-7.76, 8.62, 13.47], [-0.0, 1.24, 14.39], [-7.77, 4.92, 15.28], [-6.19, 8.58, 16.14], [-7.78, 6.15, 17.09], [-6.2, 14.76, 17.98], [-7.76, 8.61, 18.81], [1.55, 6.26, 6.54], [0.0, 5.01, 7.12], [1.55, 8.71, 8.02], [-0.0, 6.24, 9.05], [-7.76, 9.87, 9.87], [-6.21, 13.56, 10.75], [1.55, 6.19, 11.68], [0.0, 4.94, 12.58], [1.55, 8.62, 13.47], [0.01, 6.18, 14.38], [-7.75, 9.86, 15.28], [-6.21, 13.51, 16.15], [1.57, 6.13, 17.1], [-0.0, 4.9, 17.96], [1.61, 8.61, 18.86], [-1.55, 1.32, 6.54], [0.0, 9.95, 7.12], [-1.55, 3.77, 8.02], [-0.0, 11.18, 9.05], [1.55, 9.87, 9.87], [-0.0, 3.69, 10.75], [-1.55, 1.25, 11.68], [0.0, 9.87, 12.58], [-1.55, 3.68, 13.47], [-0.0, 11.11, 14.4], [1.55, 9.86, 15.3], [-0.01, 3.65, 16.12], [-1.55, 1.21, 17.12], [0.03, 9.77, 18.0], [-1.57, 3.7, 18.81], [-2.28, 1.93, 33.85], [-3.77, 5.5, 33.86], [-1.47, 8.63, 33.35], [-5.78, 4.3, 32.6], [-1.46, 11.25, 32.58], [0.89, 9.58, 32.37], [-2.99, 3.73, 32.02], [-5.56, 14.08, 31.76], [-0.49, 1.95, 31.76], [-3.66, 12.08, 31.37], [-2.98, 1.53, 30.27], [-4.55, 5.29, 30.28], [-8.63, 5.78, 29.46], [-6.68, 3.81, 29.14], [-2.46, 10.97, 29.14], [-0.04, 9.19, 28.63], [-3.91, 3.36, 28.37], [2.73, 8.73, 27.88], [-1.51, 1.57, 27.88], [-1.53, 4.29, 27.62], [-0.96, 11.0, 26.65], [-5.61, 4.83, 26.65], [-0.39, 0.44, 25.68], [-1.54, 5.87, 25.42], [-0.4, 3.16, 25.42], [-1.06, 8.68, 24.94], [-4.94, 2.91, 24.72], [1.64, 8.41, 23.87], [0.56, 11.03, 24.25], [-2.58, 3.93, 24.06], [-1.87, 10.4, 23.07], [-6.66, 4.39, 23.13], [-1.18, 0.78, 21.86], [-3.13, 6.43, 19.45], [-0.02, 3.88, 21.0], [-2.2, 8.19, 21.39], [-3.02, 12.65, 20.93], [0.48, 8.59, 21.2], [0.08, 11.13, 19.64], [-3.42, 3.44, 21.05], [-5.38, 9.34, 33.85], [2.44, 7.97, 33.86], [-7.68, 6.16, 33.35], [0.42, 6.77, 32.6], [-7.67, 8.78, 32.58], [-5.31, 7.12, 32.37], [-6.1, 11.14, 32.02], [-2.46, 6.68, 31.76], [-3.59, 9.35, 31.76], [-0.56, 4.67, 31.37], [-6.08, 8.93, 30.27], [1.66, 7.76, 30.28], [-2.43, 8.24, 29.46], [-0.47, 6.28, 29.14], [0.64, 3.57, 29.14], [-6.25, 6.73, 28.63], [-7.01, 10.76, 28.37], [-3.48, 6.27, 27.88], [-4.61, 8.97, 27.88], [-4.63, 11.7, 27.62], [-7.16, 8.53, 26.65], [0.6, 7.3, 26.65], [-3.49, 7.84, 25.68], [-4.64, 13.27, 25.42], [-3.5, 10.56, 25.42], [-7.28, 6.29, 24.98], [1.22, 5.54, 24.7], [-4.55, 5.86, 24.21], [-5.63, 8.65, 24.26], [-5.74, 11.38, 23.87], [-8.09, 8.2, 23.28], [-0.33, 6.32, 22.27], [-4.55, 7.05, 21.7], [-5.68, 13.72, 21.32], [-4.25, 9.9, 22.09], [0.02, 1.51, 19.54], [-0.06, 6.37, 19.53], [-6.18, 6.42, 19.52], [-6.54, 8.66, 21.14], [-5.32, 11.32, 20.16]], "largest_force_eV_per_A": 0.047}, "notes_on_the_results": {"warnings": ["The joined cell has rearranged, moving an atom of Pd in Pd₃Te₂ by 2.6 Å, and another search could end elsewhere."]}, "run_times": ["structure search with the learned potential PET-MAD and D3 (185 atoms): 919 s on 16 vCPUs (AMD EPYC).", "r²SCAN+rVV10 relaxation of a slab in our DFT code, 7 runs (80 to 185 atoms): 90 to 1,333 s each on 16 vCPUs (Intel Xeon).", "r²SCAN+rVV10 single point of a slab in our DFT code, 3 runs (185 atoms): 552 to 959 s each on 60 vCPUs (Intel Xeon).", "r²SCAN+rVV10 single point of a slab in our DFT code, 4 runs (80 to 105 atoms): 103 to 228 s each on 16 vCPUs (Intel Xeon)."]}